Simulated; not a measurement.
{"formula": "Mg4InGa", "space_group": "P4/mmm", "property": "relaxed structure and formation energy", "method": {"name": "r²SCAN", "program": "dft", "known_error": "On alloys and other crystals with few anions or none in our tests, it missed measured formation enthalpies by 0.05 eV per atom and volumes by 1.5% on average. Its competing phases and elements may have used any of our builds. Put on one zero, their energies agreed within 0.13 meV per atom in nine of ten, but about one magnetic run in fifty ended in another state."}, "notes": ["A learned potential took the relaxation's first steps, and DFT finished it. No distortion of lower symmetry was looked for, except any that an order of spins or orbitals brings, so the crystal may be unstable against one.", "The hull is built from a list of measured and predicted phases of these elements, in the same method. Most of those were relaxed by a learned potential and then loosely by DFT, which in a few left the potential's cell as it was.", "The states at the Fermi level are averaged over about 0.1 eV.", "The formation energy is relative to hcp Mg, tetragonal In and α-Ga.", "Our list of phases has no other structure of this formula, so none was compared."], "structure": {"cell": {"a": 4.62, "c": 6.791}, "sites": [["Mg", "4i", 0, 0.5, 0.269], ["In", "1a", 0, 0, 0], ["Ga", "1d", 0.5, 0.5, 0.5]], "relaxed_in": "r²SCAN", "before_relaxation": {"source": "a calculated one from the Alexandria database", "space_group": "P4/mmm", "cell": {"a": 4.717, "c": 6.669}, "sites": [["Mg", "4i", 0, 0.5, 0.2638], ["In", "1a", 0, 0, 0], ["Ga", "1d", 0.5, 0.5, 0.5]]}}, "values": {"formation_energy_eV_per_atom": -0.086, "energy_above_hull_meV_per_atom": 61, "cohesive_energy_eV_per_atom": 2.1, "band_gap_eV": 0.0, "states_at_fermi_level_per_eV_per_atom": 0.42, "unenhanced_sommerfeld_coefficient_mJ_per_K2_per_mol_of_atoms": 0.98, "density_g_per_cm3": 3.23, "volume_Å3_per_atom": 24.16, "magnetic_order": "none", "dimensions_of_bonding": 3, "is_polar": false, "nearest_neighbours_Å": {"Mg–Ga": 2.79, "Mg–In": 2.95}, "neighbours": {"Mg": "2 Ga at 2.79 Å, 2 In at 2.95 Å and 5 Mg (1 at 3.14 and 4 at 3.27 Å)", "In": "8 Mg at 2.95 Å [cube]", "Ga": "8 Mg at 2.79 Å [cube]"}, "lowest_mixture_of_other_formulas": [{"formula": "Mg6In2Ga", "space_group": "P-62m", "share_of_atoms": 0.75, "formation_energy_eV_per_atom": -0.145, "structure_is_from": "Alexandria"}, {"formula": "Mg2Ga", "space_group": "P-62c", "share_of_atoms": 0.25, "formation_energy_eV_per_atom": -0.154, "structure_is_from": "the Materials Project"}], "energy_above_that_mixture_meV_per_atom": 61}, "notes_on_the_results": {"notes": ["No lower state came from starting with parallel or opposed spins."]}, "run_times": {"relaxation_and_ground_state": ["The learned potential PET-MAD, first guess at the structure, which DFT may not use (6 atoms): 15 s on 4 vCPUs (Intel Xeon).", "r²SCAN single point, 10 runs: from 6 s (6 atoms, 256 k-points, light settings) to 20 s (12 atoms, 108 k-points, spin-polarised, light settings) on 4 vCPUs (Intel Xeon), summing to 2.1 min.", "r²SCAN relaxation (6 atoms, 256 k-points, 5 steps): 27 s on 4 vCPUs (Intel Xeon).", "r²SCAN relaxation (6 atoms, 640 k-points, 4 steps): 9 s on 16 vCPUs (Intel Xeon).", "r²SCAN single point with band energies (6 atoms, 294 k-points, bands at 157 k-points): 12 s on 4 vCPUs (Intel Xeon).", "Together these used 14 vCPU-minutes."]}}